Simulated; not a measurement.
{"formula": "Th3As4", "space_group": "I-43d", "property": "band gap under pressure", "method": {"name": "r²SCAN+rVV10, from cells of slightly less and more volume with the shape and atoms relaxed, at 0 K", "program": "dft", "known_error": "In our tests of r²SCAN on nine mostly stiff crystals without moments, the gap's dE/d ln V was on average 1.0 eV from the measured one and its dE/dP 7 meV per GPa, though a soft crystal's error per GPa can be many times that."}, "notes": ["The slopes leave out spin–orbit coupling, which can change them.", "The remaining notes are on the crystal's structure and ground state.", "With spin–orbit coupling a gap in r²SCAN+rVV10 is usually too narrow, so it needn't be nearer the real one than the gap without."], "caution": "Some of these results are doubtful; see the notes after them.", "values": {"gap_slope_with_pressure_meV_per_GPa": -16.5, "gap_slope_with_log_volume_eV": 1.73, "least_direct_gap_slope_with_log_volume_eV": 0.34, "hydrostatic_bulk_modulus_GPa": 105}, "structure": {"cell": {"a": 8.872}, "sites": [["Th", "12a", 0.375, 0, 0.25], ["As", "16c", 0.0782, 0.0782, 0.0782]], "relaxed_in": "r²SCAN+rVV10", "starting_structure": "a calculated one from the Materials Project"}, "ground_state": {"method": "r²SCAN+rVV10", "program": "dft", "energy_above_hull_meV_per_atom": 0, "band_gap_eV": 0.51, "band_gap_with_spin_orbit_eV": 0.38, "magnetic_order": "none"}, "notes_on_the_results": {"notes": ["With 2% less and more volume (steps of 0.02 in ln V), and the shape and atoms relaxed, the pressure changes by +2.18 and −2.01 GPa, which is a bulk modulus of 105 GPa.", "The r²SCAN+rVV10 gap changes by −36 meV when squeezed and by +33 meV when stretched, so dE/d ln V is 1.73 eV and dE/dP is −16.5 meV per GPa.", "The least direct gap changes by −7 meV when squeezed and by +7 meV when stretched, so its dE/d ln V is 0.34 eV and its dE/dP is −3.2 meV per GPa.", "A slope of under 1 eV in the volume is within the method's error, so even its sign is unsure.", "The remaining notes are on the crystal's structure and ground state.", "At its size, the gap in r²SCAN+rVV10 is typically 20 to 40% too narrow, by our tests, and can be under half the real one."]}, "run_times": {"this_property": ["r²SCAN+rVV10 relaxation in a fixed cell, 3 runs (14 atoms, 5×5×5 k-mesh): from 12 s (1 step) to 15 s (2 steps) on 16 vCPUs (AMD EPYC), summing to 39 s.", "r²SCAN+rVV10 single point with band energies, 3 runs (14 atoms, 4×4×4 k-mesh, bands at 10 k-points): 25 to 28 s each on 4 vCPUs (AMD EPYC), summing to 79 s.", "Together these used 16 vCPU-minutes."]}}